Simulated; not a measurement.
{"formula": "La6C2O2N", "space_group": "C2/m", "property": "relaxed structure and formation energy", "method": {"name": "r²SCAN", "program": "dft", "known_error": "On compounds other than oxides and halides in our tests, it missed measured formation enthalpies by 0.06 eV per atom and volumes by 1.6% on average. Its competing phases and elements may have used any of our builds. Put on one zero, their energies agreed within 0.13 meV per atom in nine of ten, but about one magnetic run in fifty ended in another state."}, "notes": ["A learned potential took the relaxation's first steps, and DFT finished it. No distortion of lower symmetry was looked for, except any that an order of spins or orbitals brings, so the crystal may be unstable against one.", "The hull is built from a list of measured and predicted phases of these elements, in the same method. Most of those were relaxed by a learned potential and then loosely by DFT, which in a few left the potential's cell as it was.", "The states at the Fermi level are averaged over about 0.1 eV.", "A label such as La1 counts that element's sites, in the structure's order.", "The formation energy is relative to double hcp La, graphite, O₂ molecules and N₂ molecules.", "Our list of phases has no other structure of this formula, so none was compared.", "r²SCAN can give a metal moments that are too large, or that the real one lacks, and can choose the wrong order."], "caution": "Some of these results are doubtful; see the notes after them.", "values": {"formation_energy_eV_per_atom": -1.506, "energy_above_hull_meV_per_atom": 36, "cohesive_energy_eV_per_atom": 5.99, "band_gap_eV": 0.0, "states_at_fermi_level_per_eV_per_atom": 0.33, "unenhanced_sommerfeld_coefficient_mJ_per_K2_per_mol_of_atoms": 0.78, "density_g_per_cm3": 6.59, "volume_Å3_per_atom": 20.69, "magnetic_order": "ferromagnetic", "kind_of_order_is_decided_in_this_method": false, "net_moment_μB_per_formula_unit": 1.1, "dimensions_of_bonding": 3, "is_polar": false, "nearest_neighbours_Å": {"La–N": 2.5, "La–C": 2.53, "La–O": 2.63}, "neighbours": {"La1": "1 N at 2.50 Å, 2 O at 2.67 Å, 2 C at 2.70 Å and 12 La at 3.66 to 4.00 Å", "La2": "2 C at 2.53 and 2.71 Å, 2 O at 2.63 and 2.67 Å, 1 N at 2.68 Å and 12 La at 3.65 to 4.00 Å", "C": "6 La (2 at 2.53, 2 at 2.70 and 2 at 2.71 Å)", "O": "6 La (2 at 2.63 and 4 at 2.67 Å)", "N": "6 La (2 at 2.50 and 4 at 2.68 Å)"}, "lowest_mixture_of_other_formulas": [{"formula": "La2ON", "space_group": "R-3m", "share_of_atoms": 0.364, "formation_energy_eV_per_atom": -2.375, "structure_is_from": "Alexandria"}, {"formula": "La2C", "space_group": "R-3m", "share_of_atoms": 0.273, "formation_energy_eV_per_atom": -0.223, "structure_is_by_analogy": true}, {"formula": "La3CO2", "space_group": "Fddd", "share_of_atoms": 0.273, "formation_energy_eV_per_atom": -2.17, "structure_is_by_analogy": true}, {"formula": "LaC", "space_group": "P-1", "share_of_atoms": 0.091, "formation_energy_eV_per_atom": -0.287, "structure_is_from": "Alexandria"}], "energy_above_that_mixture_meV_per_atom": 36}, "structure": {"cell": {"a": 6.582, "b": 11.312, "c": 6.517, "beta": 110.29}, "sites": [["La", "4i", 0.2327, 0, 0.7677], ["La", "8j", 0.2422, 0.1734, 0.2458], ["C", "4g", 0, 0.3282, 0], ["O", "4h", 0, 0.1681, 0.5], ["N", "2a", 0, 0, 0]], "relaxed_in": "r²SCAN", "before_relaxation": {"source": "a calculated one from the Alexandria database", "space_group": "C2/m", "cell": {"a": 6.588, "b": 11.295, "c": 6.517, "beta": 110.34}, "sites": [["La", "4i", 0.2327, 0, 0.7675], ["La", "8j", 0.2428, 0.1731, 0.2456], ["C", "4g", 0, 0.3275, 0], ["O", "4h", 0, 0.1674, 0.5], ["N", "2a", 0, 0, 0]]}}, "notes_on_the_results": {"notes": ["Through its 2 C, 2 O and 1 N, each La shares edges with 8 La, and corners with 9 La (La–O/C/N–La 94 to 180°).", "The magnetic order is undecided, since a rougher run with opposed spins, which are slight within the atomic spheres, ended near or below parallel spins and wasn't followed up."]}, "run_times": {"relaxation_and_ground_state": ["The learned potential PET-MAD, first guess at the structure, which DFT may not use (11 atoms): 14 s on 4 vCPUs (AMD EPYC).", "r²SCAN single point, 2 runs (11 atoms): 16 s (160 k-points, light settings) and 22 s (36 k-points, spin-polarised) on 4 vCPUs (AMD EPYC).", "r²SCAN single point, 10 runs: from 7 s (11 atoms, 160 k-points, spin-polarised, light settings) to 32 s (11 atoms, 448 k-points, spin-polarised) on 16 vCPUs (AMD EPYC), summing to 2.9 min.", "r²SCAN relaxation, 2 runs (11 atoms, 192 k-points, 5 steps): 15 s and 24 s (spin-polarised) on 16 vCPUs (AMD EPYC).", "r²SCAN single point with band energies (11 atoms, 448 k-points, bands at 282 k-points, spin-polarised): 48 s on 16 vCPUs (AMD EPYC).", "Together these used 73 vCPU-minutes."]}}